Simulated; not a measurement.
{"formula": "ScMg14In", "space_group": "P4/mmm", "property": "electric field gradients and quadrupole couplings", "method": {"name": "r²SCAN", "program": "dft", "known_error": "In our tests on 74 crystals, 83 quadrupole couplings of various elements lay typically 10% from the measured ones, and within 25% four times in five, though small ones can be far off."}, "notes": ["The gradients are for atoms at rest. Vzz is the tensor's principal value of largest size. A coupling is the size of eQVzz/h, for the isotope's tabulated quadrupole moment Q (Stone, IAEA, INDC(NDS)-0833, 2021). A site's number counts its element's sites in the structure's order.", "Spin–orbit coupling is left out, which can move the gradients at and beside In. In our tests it moved some heavy elements' by next to nothing, and Bi's in Bi₂Se₃ by over half."], "caution": "Some of these results are doubtful; see the notes after them.", "structure": {"cell": {"a": 6.462, "c": 8.769}, "sites": [["Sc", "1a", 0, 0, 0], ["Mg", "1b", 0, 0, 0.5], ["Mg", "1d", 0.5, 0.5, 0.5], ["Mg", "2e", 0, 0.5, 0.5], ["Mg", "2f", 0, 0.5, 0], ["Mg", "8r", 0.248, 0.248, 0.2496], ["In", "1c", 0.5, 0.5, 0]], "relaxed_in": "r²SCAN", "starting_structure": "a calculated one from the Alexandria database"}, "values": {"sites": {"Sc": {"Vzz_1e21_V_per_m2": 0.72, "asymmetry": 0.0, "isotope": "45Sc", "quadrupole_coupling_size_MHz": 3.84, "highest_NQR_line_MHz": 0.822}, "Mg1": {"Vzz_1e21_V_per_m2": 0.08, "asymmetry": 0.0, "isotope": "25Mg", "quadrupole_coupling_size_MHz": 0.38, "highest_NQR_line_MHz": 0.114}, "Mg2": {"Vzz_1e21_V_per_m2": 0.03}, "Mg3": {"Vzz_1e21_V_per_m2": 0.26, "asymmetry": 0.74, "isotope": "25Mg", "quadrupole_coupling_size_MHz": 1.27, "highest_NQR_line_MHz": 0.35}, "Mg4": {"Vzz_1e21_V_per_m2": -1.43, "asymmetry": 0.32, "isotope": "25Mg", "quadrupole_coupling_size_MHz": 6.87, "highest_NQR_line_MHz": 2.02}, "Mg5": {"Vzz_1e21_V_per_m2": -0.41, "asymmetry": 0.87, "isotope": "25Mg", "quadrupole_coupling_size_MHz": 1.98, "highest_NQR_line_MHz": 0.535}, "In": {"Vzz_1e21_V_per_m2": -1.1, "asymmetry": 0.0, "Vzz_axis": "along c", "isotope": "115In", "quadrupole_coupling_size_MHz": 20.6, "highest_NQR_line_MHz": 3.44}}}, "ground_state": {"method": "r²SCAN", "program": "dft", "energy_above_hull_meV_per_atom": 75, "magnetic_order": "none"}, "notes_on_the_results": {"notes": ["At In, a coarser mesh of k-points changes the gradient by 20%.", "By Löwdin's projections, In's p orbital along the axis of Vzz holds 1.23 electrons, and the two across it 1.16 each on average. These counts move charge from anions to cations, so they compare only between sites with like neighbours, and to about 0.03 electron. In our tests an imbalance of under 0.2 electron followed the gradient poorly.", "At Sc, Mg1, Mg2, Mg3, Mg4 and Mg5, a coarser mesh of k-points may change the gradient by up to a quarter, or by 0.04 × 10²¹ V/m² where it is small.", "At Mg2 the asymmetry comes out as 0.00, and 25Mg's coupling and highest NQR line as 0.153 and 0.046 MHz. Only Vzz is given as a value, and it shows only that the gradient is near zero, since in a metal so small a one may be mostly the k-mesh's noise.", "Where the asymmetry is near 1, Vzz's sign and axis say little."]}, "run_times": {"this_property": ["r²SCAN single point with electric field gradients (16 atoms, 490 k-points): 10 s on 16 vCPUs (AMD EPYC).", "r²SCAN single point with electric field gradients (16 atoms, 256 k-points): 28 s on 4 vCPUs (Intel Xeon).", "r²SCAN single point (16 atoms, 576 k-points): 18 s on 16 vCPUs (AMD EPYC).", "Together these used 9.3 vCPU-minutes."]}}